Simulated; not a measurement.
{"material": "amorphous SiO₂/largely crystalline HfO₂ with an oxide layer of 75% Tm and 25% In", "family": "dipole layers between amorphous silica and largely crystalline hafnia", "design": {"dopant": "Tm", "codopant": "In", "share": 25}, "added_cations_1e14_per_cm2": {"In": 1.81, "Tm": 5.44}, "method": "Learned potentials made this structure. NEP89 quenched the two films, and PET-MAD relaxed them, and then, with every mass set to 25 u, melted the middle of the stack at 5000 K, held it at 3200 K for 4.5 ps, cooled it to 1400 K in 9 ps and then to 100 K, and relaxed it. r²SCAN in our DFT code at 500 eV (PAW, Γ point, dipole correction) then relaxed it for up to 12 steps, towards 0.12 eV/Å. Atoms tagged 0 stayed where the potentials put them, and those tagged 2 moved as one body. The undoped stacks' and crystalline oxides' values were calculated beforehand in our DFT code, with the same PAW files. A threshold shift is the vacuum step of a blank, which is the same stack with a layer of HfO₂, less this stack's. The learned potential is poor for open 4f shells, so it melted Lu in place of Tm, and only the DFT relaxation tells the two apart. There Tm is trivalent, with its 4f electrons held in the core, so their levels are left out of the gap.", "check_against_measurements": "This method missed its check: for six elements, differences between mean shifts were 0.32 V off, where 0.25 was allowed and predicting no change gives 0.44. That supports a large change's direction, and not its size. The other quantities are unchecked. No measured shift was compared for In. No measured shift was compared for Tm.", "limits": "There is no silicon channel, gate metal or fixed charge, and the layer was put at the interface by hand. The potentials have no explicit long-range electrostatics. PET-MAD's energies favour large dipoles more than r²SCAN's do, so it probably exaggerates differences between layers. The slab's free faces can set its gap. The melt's height is fixed by an assumed volume for each oxide, which the added thickness mostly repeats.", "note": "This is one small glass. Its step scatters from glass to glass by 0.6 to 1.2 V, depending on the layer, so only the mean of many is a prediction. A state's shares are as our DFT code divides it among the atoms, and another division would give other shares.", "caution": "Some of these results are doubtful; see the notes after them.", "zero_of_the_shifts": "The blank only adds HfO₂ to HfO₂, which should shift nothing, yet its vacuum step lies 0.26 ± 0.05 V from that of the stack with no layer, for an unknown cause. So the zero of these shifts is unsure by about that much, and those from the blank were mostly more negative than the measured ones. This layer's mean shift is negative from the blank and positive from the stack with no layer, so the calculation doesn't show which way it moves a threshold.", "threshold_shift_of_all_cells_V": {"mean": -0.171, "standard_error": 0.075, "cells": 128, "mean_from_the_stack_with_no_layer": 0.094}, "r2SCAN": {"vacuum_step_hafnia_less_silica_eV": -1.848, "slab_gap_eV": 3.5, "highest_filled_state_shares": {"Si": 0.03, "O": 0.96, "Hf": 0.0, "Tm": 0.01, "In": 0.0}, "lowest_empty_state_shares": {"Si": 0.03, "O": 0.53, "Hf": 0.11, "Tm": 0.03, "In": 0.3}, "threshold_shift_V": 0.581, "largest_force_left_eV_per_angstrom": 0.057, "dopants": {"In": {"effective_coordination_number": 4.59, "oxygen_bond_angstrom": 2.141, "share_of_its_oxygens_on_Si": 0.5, "share_of_its_oxygens_on_Hf": 0.5}, "Tm": {"effective_coordination_number": 5.13, "oxygen_bond_angstrom": 2.177, "share_of_its_oxygens_on_Si": 0.63, "share_of_its_oxygens_on_Hf": 0.48}}, "Si_O_Si_bridges": 39, "oxygens_on_one_Si": 18, "O_O_bonds": 0}, "structure_from_the_learned_potentials": {"cell_angstrom": [10.5, 10.5, 29.0], "elements": "Si O Si O O O O O O Si O O Si O O O Si O O O Si O O O Si O O O O O Si O Si Si Si Si Si Si O O O O O Si Si O O O Si O O Si O Si Si O O Si O Si O O O O Si O O O O O Si O O O O Hf O O O O Hf O O Hf O Hf Hf O O O O O Hf O Hf O Hf O Hf Hf Hf O Hf O Hf O Hf O Hf O O Hf O O Hf O Hf O O O O O O Hf Hf Hf Hf O O O O Hf O O O O O O O O O Hf O O Tm O Tm Tm O O O In O Tm Tm Tm O O O In O O O O", "tags": "11010110011110111000000011111010111100011100100100101001100110111001000112222112122212121111211211121212221122211211221112111221122222221111221211111111111111111111", "positions_angstrom": [[8.989, 2.024, 16.214], [7.212, 2.86, 13.155], [9.562, 9.841, 6.533], [3.752, 8.952, 10.302], [8.583, 8.67, 5.925], [4.003, 4.314, 12.238], [2.736, 9.946, 14.32], [3.155, 3.699, 8.088], [9.185, 4.072, 5.828], [0.834, 3.193, 14.435], [2.466, 1.214, 11.916], [9.481, 6.18, 12.546], [7.376, 7.617, 9.741], [2.905, 9.26, 7.821], [1.454, 10.124, 10.002], [5.469, 3.45, 9.63], [2.949, 9.974, 9.3], [1.441, 1.63, 7.524], [7.373, 2.01, 6.008], [2.531, 6.176, 7.538], [7.741, 3.559, 6.459], [5.068, 5.57, 7.818], [2.299, 7.861, 5.598], [6.284, 1.317, 8.279], [1.296, 9.236, 14.015], [1.36, 3.139, 9.945], [7.895, 8.851, 10.674], [7.451, 2.126, 10.517], [7.538, 0.388, 12.431], [8.574, 0.166, 7.55], [7.352, 9.323, 12.15], [7.752, 3.458, 8.115], [4.841, 8.133, 11.142], [6.736, 2.643, 9.138], [3.405, 5.649, 11.498], [6.87, 1.795, 12.007], [7.122, 0.737, 7.023], [2.515, 6.272, 5.921], [0.587, 4.054, 7.544], [4.146, 6.978, 12.058], [5.202, 1.697, 12.044], [3.628, 5.465, 9.925], [2.121, 0.061, 5.62], [1.067, 1.28, 5.955], [8.552, 5.416, 11.438], [4.037, 5.784, 5.444], [10.129, 0.573, 5.621], [9.621, 2.369, 17.655], [3.575, 5.255, 8.372], [0.416, 9.106, 7.045], [1.838, 5.758, 11.609], [7.108, 8.424, 6.624], [9.441, 4.079, 10.985], [5.492, 5.781, 6.258], [1.964, 9.177, 6.495], [5.837, 7.346, 10.147], [3.601, 0.921, 9.276], [1.657, 3.068, 8.26], [7.347, 8.009, 8.184], [0.199, 3.07, 11.23], [8.268, 6.283, 10.087], [6.373, 9.893, 6.465], [0.694, 3.517, 12.793], [8.473, 0.456, 16.151], [1.173, 0.342, 11.426], [0.985, 2.749, 5.246], [1.237, 5.369, 5.372], [0.831, 9.674, 12.52], [6.233, 7.219, 5.992], [6.572, 4.59, 5.932], [0.334, 4.105, 5.943], [8.073, 8.537, 13.325], [6.11, 7.434, 18.75], [2.296, 7.998, 21.934], [0.533, 3.064, 23.749], [4.045, 6.884, 22.22], [5.79, 5.478, 21.735], [5.166, 2.46, 17.541], [4.27, 4.042, 19.837], [7.549, 0.258, 23.686], [5.79, 9.345, 19.551], [4.041, 3.068, 23.747], [0.539, 0.256, 23.691], [4.038, 1.633, 22.222], [4.553, 0.7, 15.525], [0.545, 6.881, 22.227], [9.644, 8.955, 19.946], [7.536, 3.067, 23.745], [7.68, 2.226, 20.183], [4.239, 7.756, 15.536], [1.052, 9.661, 19.521], [7.375, 8.172, 15.835], [9.287, 4.217, 23.322], [1.947, 5.9, 18.18], [5.403, 5.632, 19.397], [2.283, 0.221, 21.737], [5.749, 7.347, 16.638], [2.721, 0.472, 17.479], [9.57, 2.82, 19.572], [2.286, 4.216, 23.322], [2.334, 0.75, 19.44], [5.788, 2.749, 21.927], [2.225, 7.95, 19.271], [4.037, 5.508, 23.688], [0.534, 1.631, 22.22], [4.051, 8.316, 23.749], [3.49, 9.486, 16.216], [9.417, 8.777, 18.017], [5.79, 4.218, 23.316], [7.544, 8.317, 23.747], [5.795, 8.001, 21.925], [9.19, 8.97, 16.125], [0.249, 4.314, 19.842], [9.288, 5.477, 21.741], [2.201, 4.53, 19.593], [0.484, 1.574, 20.13], [9.298, 9.469, 23.318], [9.298, 7.999, 21.933], [6.724, 4.227, 18.698], [2.271, 2.829, 18.522], [0.42, 7.333, 20.141], [0.549, 8.314, 23.754], [4.092, 1.483, 20.166], [5.762, 2.485, 19.516], [6.055, 4.088, 16.554], [7.54, 1.633, 22.216], [5.797, 9.466, 23.317], [7.521, 2.738, 16.162], [3.687, 9.362, 19.622], [5.792, 0.224, 21.735], [7.536, 5.51, 23.694], [7.544, 6.884, 22.221], [4.041, 0.258, 23.69], [2.286, 2.745, 21.937], [9.293, 0.224, 21.73], [2.281, 5.473, 21.739], [1.09, 4.703, 15.061], [2.125, 8.292, 17.258], [9.992, 2.508, 15.032], [6.539, 5.628, 15.283], [0.539, 5.506, 23.699], [2.296, 9.467, 23.322], [7.653, 8.896, 20.235], [9.287, 2.751, 21.928], [0.842, 5.958, 13.297], [7.19, 5.469, 12.37], [3.21, 2.368, 16.654], [3.845, 2.534, 10.507], [10.455, 1.466, 11.325], [3.746, 6.69, 20.08], [9.799, 6.996, 15.581], [1.223, 6.603, 16.342], [5.712, 9.074, 12.136], [3.736, 1.275, 13.62], [8.079, 6.694, 14.184], [6.315, 0.711, 16.692], [5.29, 9.324, 17.311], [6.354, 0.584, 18.808], [4.774, 3.46, 15.11], [5.761, 4.284, 13.38], [1.574, 7.64, 14.263], [4.897, 5.569, 17.412], [2.133, 2.295, 14.746], [0.249, 9.707, 15.132]]}, "structure_after_r2SCAN": {"cell_angstrom": [10.5, 10.5, 29.0], "elements": "Si O Si O O O O O O Si O O Si O O O Si O O O Si O O O Si O O O O O Si O Si Si Si Si Si Si O O O O O Si Si O O O Si O O Si O Si Si O O Si O Si O O O O Si O O O O O Si O O O O Hf O O O O Hf O O Hf O Hf Hf O O O O O Hf O Hf O Hf O Hf Hf Hf O Hf O Hf O Hf O Hf O O Hf O O Hf O Hf O O O O O O Hf Hf Hf Hf O O O O Hf O O O O O O O O O Hf O O Tm O Tm Tm O O O In O Tm Tm Tm O O O In O O O O", "tags": "11010110011110111000000011111010111100011100100100101001100110111001000112222112122212121111211211121212221122211211221112111221122222221111221211111111111111111111", "positions_angstrom": [[8.948, 1.844, 15.995], [7.266, 2.869, 13.053], [9.562, 9.841, 6.533], [3.808, 9.073, 10.333], [8.583, 8.67, 5.925], [3.867, 4.336, 12.229], [2.737, 9.822, 14.088], [3.155, 3.699, 8.088], [9.185, 4.072, 5.828], [0.798, 3.073, 14.291], [2.43, 1.204, 11.818], [9.367, 6.153, 12.365], [7.349, 7.586, 9.72], [2.905, 9.26, 7.821], [1.456, 10.124, 9.905], [5.517, 3.459, 9.656], [2.974, 10.017, 9.27], [1.441, 1.63, 7.524], [7.373, 2.01, 6.008], [2.531, 6.176, 7.538], [7.741, 3.559, 6.459], [5.068, 5.57, 7.818], [2.299, 7.861, 5.598], [6.284, 1.317, 8.279], [1.285, 9.131, 13.823], [1.341, 3.141, 9.916], [7.926, 8.747, 10.718], [7.505, 2.07, 10.462], [7.538, 0.365, 12.396], [8.574, 0.166, 7.55], [7.406, 9.286, 12.174], [7.752, 3.458, 8.115], [4.842, 8.157, 11.148], [6.754, 2.632, 9.127], [3.324, 5.69, 11.473], [6.905, 1.776, 11.942], [7.122, 0.737, 7.023], [2.515, 6.272, 5.921], [0.587, 4.054, 7.544], [4.089, 7.007, 12.013], [5.23, 1.736, 11.958], [3.636, 5.408, 9.928], [2.121, 0.061, 5.62], [1.067, 1.28, 5.955], [8.467, 5.348, 11.274], [4.037, 5.784, 5.444], [10.129, 0.573, 5.621], [9.596, 2.162, 17.435], [3.575, 5.255, 8.372], [0.416, 9.106, 7.045], [1.758, 5.834, 11.499], [7.108, 8.424, 6.624], [9.386, 4.024, 10.862], [5.492, 5.781, 6.258], [1.964, 9.177, 6.495], [5.803, 7.375, 10.12], [3.591, 0.981, 9.218], [1.657, 3.068, 8.26], [7.347, 8.009, 8.184], [0.14, 3.024, 11.126], [8.201, 6.21, 9.93], [6.373, 9.893, 6.465], [0.641, 3.475, 12.674], [8.446, 0.276, 15.899], [1.141, 0.334, 11.32], [0.985, 2.749, 5.246], [1.237, 5.369, 5.372], [0.758, 9.651, 12.38], [6.233, 7.219, 5.992], [6.572, 4.59, 5.932], [0.334, 4.105, 5.943], [8.176, 8.576, 13.385], [6.029, 7.183, 18.545], [2.233, 7.734, 21.692], [0.47, 2.8, 23.507], [3.982, 6.62, 21.979], [5.727, 5.213, 21.493], [5.13, 2.217, 17.324], [4.222, 3.787, 19.617], [7.486, -0.007, 23.444], [5.722, 9.1, 19.327], [3.978, 2.804, 23.505], [0.476, -0.009, 23.45], [3.975, 1.369, 21.98], [4.516, 0.484, 15.363], [0.482, 6.617, 21.985], [9.584, 8.682, 19.664], [7.473, 2.803, 23.503], [7.625, 1.986, 19.952], [4.21, 7.558, 15.285], [0.995, 9.405, 19.294], [7.31, 7.948, 15.704], [9.224, 3.953, 23.08], [1.867, 5.664, 17.985], [5.345, 5.383, 19.164], [2.22, -0.043, 21.495], [5.669, 7.115, 16.438], [2.665, 0.229, 17.274], [9.513, 2.595, 19.356], [2.224, 3.952, 23.08], [2.26, 0.507, 19.217], [5.725, 2.484, 21.685], [2.174, 7.706, 19.067], [3.974, 5.244, 23.446], [0.472, 1.366, 21.978], [3.988, 8.052, 23.507], [3.44, 9.265, 15.973], [9.391, 8.571, 17.72], [5.727, 3.954, 23.074], [7.481, 8.053, 23.505], [5.732, 7.737, 21.684], [9.149, 8.808, 15.818], [0.219, 4.055, 19.676], [9.225, 5.213, 21.499], [2.153, 4.302, 19.395], [0.394, 1.312, 19.892], [9.235, 9.205, 23.076], [9.235, 7.734, 21.692], [6.672, 3.992, 18.473], [2.208, 2.584, 18.343], [0.346, 7.068, 19.893], [0.486, 8.05, 23.512], [4.035, 1.221, 19.932], [5.705, 2.239, 19.292], [5.997, 3.85, 16.342], [7.477, 1.369, 21.974], [5.734, 9.202, 23.075], [7.483, 2.545, 15.974], [3.637, 9.092, 19.437], [5.729, -0.04, 21.493], [7.473, 5.245, 23.452], [7.481, 6.62, 21.979], [3.978, -0.007, 23.448], [2.223, 2.481, 21.695], [9.23, -0.04, 21.489], [2.218, 5.208, 21.497], [1.056, 4.554, 14.955], [2.123, 8.053, 17.061], [9.935, 2.373, 14.82], [6.461, 5.422, 15.09], [0.476, 5.242, 23.457], [2.233, 9.202, 23.08], [7.595, 8.608, 19.991], [9.224, 2.487, 21.687], [0.703, 5.859, 13.187], [7.088, 5.405, 12.184], [3.152, 2.142, 16.488], [3.81, 2.613, 10.444], [10.4, 1.425, 11.206], [3.666, 6.408, 19.852], [9.765, 6.813, 15.267], [1.15, 6.418, 16.161], [5.77, 8.988, 12.201], [3.753, 1.198, 13.491], [7.963, 6.577, 13.997], [6.282, 0.45, 16.494], [5.205, 9.088, 17.125], [6.314, 0.337, 18.604], [4.72, 3.196, 14.898], [5.694, 4.175, 13.212], [1.568, 7.541, 14.06], [4.817, 5.318, 17.196], [2.072, 2.146, 14.582], [0.296, 9.571, 15.009]]}, "notes_on_the_results": {"known_limit": "Where our DFT code holds a lanthanide's 4f shell in the core, it uses pslibrary's PAW files with an added f projector. That projector was set by agreement with VASP, so a repeat in VASP isn't wholly independent. "}, "run_times": ["melt and quench of 2 cells with the learned potential PET-MAD, 64 runs (164 atoms): 2,062 to 6,628 s each on 4 vCPUs (AMD EPYC, Intel Xeon).", "r²SCAN relaxation in our DFT code, 128 runs (164 atoms): 166 to 1,168 s each on 16 vCPUs (AMD EPYC, Intel Xeon).", "HSE06 single point in our DFT code, 4 runs (164 atoms): 522 to 1,091 s each on 16 vCPUs (AMD EPYC, Intel Xeon)."]}